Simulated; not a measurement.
{"formula": "Pt2S3", "space_group": "R-3m", "property": "Seebeck coefficient against doping and temperature", "of": {"carriers": "holes"}, "method": {"name": "Boltzmann equation at a constant relaxation time, on r²SCAN's bands with spin–orbit coupling and without rVV10", "program": "The DFT code and BoltzTraP2 26.3.1", "known_error": "In our tests on six undoped semimetals at 300 K, it had the wrong sign in four, and missed the measured coefficients by 9 to 177 μV/K. In later tests with the DFT code on ScAs and WSi₂, whose bands overlap by over 1 eV, it had the right signs, and missed their small coefficients by up to 7 μV/K. Our only test on a doped crystal whose bands overlap by over 0.1 eV in r²SCAN was Cu₃SbSe₄, which is really a semiconductor, and there it missed measured coefficients by up to 340 μV/K. Our checks add no k-points between the lines that a note describes, so a value can occasionally be off by several times what they show, above all where many bands cross near an edge, as in a supercell."}, "notes": ["Each mass is that of one parabolic band with as many holes and the same conductivity or Seebeck coefficient. Those are of the holes alone, and count the undoped crystal's own among them.", "While one sign of carrier conducts, the coefficient depends on how the relaxation time changes with energy, and not on its length. The second set of values has scattering in proportion to the density of states, which in doped crystals missed measurements by more, nearly always falling short, and sometimes had the wrong sign. Among undoped semimetals it had the measured sign in CoSi, NbP, NbAs, TaAs and ScAs, but on r²SCAN's bands not in Fe₂VAl.", "Doping only moves the Fermi level in the static crystal's bands, which is crude at 10²¹ per cm³. Phonon drag and polarons are left out, and whether the crystal can be so doped or so heated isn't calculated."], "caution": "Some of these results are doubtful; see the notes after them.", "structure": {"cell": {"a": 3.574, "c": 48.754}, "sites": [["Pt", "6c", 0, 0, 0.0514], ["Pt", "6c", 0, 0, 0.149], ["S", "6c", 0, 0, 0.2569], ["S", "6c", 0, 0, 0.3599], ["S", "6c", 0, 0, 0.4611]], "relaxed_in": "r²SCAN+rVV10", "starting_structure": "a guess, made by putting other elements into another crystal's structure, and relaxing or resizing it with learned potentials"}, "values": {"net_doping_per_cm3": [1e+18, 1e+19, 1e+20, 1e+21], "seebeck_coefficient_microvolt_per_K": {"300 K": [9, 9, 9, 8], "600 K": [17, 17, 17, 15], "900 K": [25, 25, 25, 22]}, "seebeck_coefficient_with_scattering_by_density_of_states_microvolt_per_K": {"300 K": [7, 7, 7, 5], "600 K": [14, 14, 13, 10], "900 K": [19, 19, 19, 13]}, "seebeck_coefficient_by_axis_microvolt_per_K": {"a": {"300 K": [9, 9, 9, 8], "600 K": [18, 18, 17, 16], "900 K": [25, 25, 25, 22]}, "c": {"300 K": [null, null, null, null], "600 K": [null, null, null, null], "900 K": [null, null, null, null]}}, "conductivity_over_relaxation_time_1e18_per_ohm_m_s": {"300 K": [150, 150, 150, 160], "600 K": [150, 150, 150, 160], "900 K": [150, 150, 150, 160]}, "conductivity_over_relaxation_time_by_axis_1e18_per_ohm_m_s": {"a": {"300 K": [220, 220, 220, 240], "600 K": [220, 220, 220, 240], "900 K": [220, 220, 220, 240]}, "c": {"300 K": [null, null, null, null], "600 K": [null, null, null, null], "900 K": [null, null, null, null]}}, "undoped_seebeck_coefficient_microvolt_per_K": {"300 K": 9, "600 K": 18, "900 K": 25}, "undoped_seebeck_coefficient_with_scattering_by_density_of_states_microvolt_per_K": {"300 K": 7, "600 K": 14, "900 K": 19}, "undoped_seebeck_coefficient_by_axis_microvolt_per_K": {"a": {"300 K": 9, "600 K": 18, "900 K": 25}, "c": {"300 K": null, "600 K": null, "900 K": null}}, "undoped_conductivity_over_relaxation_time_1e18_per_ohm_m_s": {"300 K": 150, "600 K": 150, "900 K": 150}, "undoped_conductivity_over_relaxation_time_by_axis_1e18_per_ohm_m_s": {"a": {"300 K": 220, "600 K": 220, "900 K": 220}, "c": {"300 K": null, "600 K": null, "900 K": null}}, "undoped_carriers_of_each_sign_per_cm3": {"300 K": 4.7e+21, "600 K": 4.7e+21, "900 K": 4.7e+21}, "fermi_level_below_the_valence_band_top_eV": {"300 K": [0.84, 0.85, 0.85, 0.93], "600 K": [0.84, 0.84, 0.85, 0.93], "900 K": [0.84, 0.84, 0.85, 0.93]}, "conductivity_mass_in_electron_masses": {"300 K": [1.5, 1.5, 1.5, 1.4], "600 K": [1.5, 1.5, 1.5, 1.4], "900 K": [1.5, 1.5, 1.5, 1.5]}, "seebeck_mass_in_electron_masses": {"300 K": [1.0, 1.0, 0.99, 0.96], "600 K": [0.97, 0.97, 0.97, 0.93], "900 K": [0.95, 0.95, 0.94, 0.91]}, "highest_power_factor_over_relaxation_time_1e10_W_per_m_K2_s": {"300 K": 1.2, "600 K": 4.5, "900 K": 9.3}, "doping_at_that_power_factor_per_cm3": {"300 K": 1e+17, "600 K": 1e+17, "900 K": 1e+17}, "seebeck_coefficient_at_that_power_factor_microvolt_per_K": {"300 K": 9, "600 K": 18, "900 K": 25}, "overlap_of_these_bands_eV": 1.55}, "ground_state": {"method": "r²SCAN+rVV10", "program": "dft", "energy_above_hull_meV_per_atom": 77, "magnetic_order": "none"}, "notes_on_the_results": {"notes": ["The undoped crystal's own electrons and holes change the coefficient by 10 μV/K or more up to 10²¹ per cm³ at 300 K, up to 10²¹ at 600 K and up to 10²¹ at 900 K, and the second set's often at heavier doping and lower temperature too. Those values hang on the overlap, and on giving electrons and holes the same relaxation time. r²SCAN can close a real gap. HSE06 gives these bands no gap.", "The bands have an overlap of 1.55 eV, against an overlap of 1.66 eV without spin–orbit coupling. A narrow gap or an overlap can change much with the method, and these results with it.", "The sums count the calculated bands' states within 1.2 eV of the band edges, with BoltzTraP2's limit on the Fermi function's argument (fd._FD_XMAX) set to 60. For the second set, our script finds the mean squared velocity at each energy in bins of 0.005 meV, on up to eight randomly shifted k-meshes.", "BoltzTraP2 interpolated the bands from 2,319 k-points that symmetry leaves distinct, and misses further points in and around the overlap by about 2 meV. The crystal's lattice planes lie up to 16.3 Å apart, so each k-point near a band edge was put on a line of 16 across the zone, at right angles to those planes. As a check, the sums were repeated with lines of half as many, and with a Fourier series that is smoother from one line to the next, and on a coarser mesh of the interpolated bands, each time with other random shifts. That changes the given tables of Seebeck coefficients and conductivities by 4% or less, with a coefficient's size taken as at least 86 μV/K and at most 500. Any that it changes by over 5%, or doesn't give, is null, as is an axis's coefficient wherever its conductivity is. So is any mass or power factor that rests on one, or itself changes by over 10%, or whose best doping isn't settled.", "If the real crystal has a gap, even HSE06 may leave it too narrow or closed, since the structure was relaxed without one, which can move the bonds that set it.", "The undoped values hang on the overlap, and the coefficient above all on the assumption that electrons and holes have the same relaxation time.", "The values without an axis are for grains of all orientations side by side. It can conduct under 5% as well along c as it does at best, so the coefficient there is of little use, and a few carriers of the other sign can set it.", "The highest power factor is sought among the dopings of 10¹⁷ to 10²¹ per cm³ that give the coefficient the carriers' own sign, and leave the Fermi level within 0.5 eV of the overlap. At 300, 600 and 900 K it is still rising at one of those limits. At 300, 600 and 900 K its coefficient is under 100 μV/K in size, so the carriers' own conduction of heat would leave a poor thermoelectric.", "The remaining notes are on the crystal's structure and ground state.", "The crystal's relaxation began in space group C2/m with 10 atoms in the primitive cell, and ended within 0.03 Å of the higher symmetry of space group R-3m."]}, "run_times": {"this_property": ["r²SCAN single point (10 atoms, 64 k-points): 7 s on 4 vCPUs (AMD EPYC).", "r²SCAN single point (10 atoms, 576 k-points): 10 s on 16 vCPUs (AMD EPYC).", "r²SCAN single point with band energies (10 atoms, 288 k-points, bands at 327 k-points): 15 s on 16 vCPUs (AMD EPYC).", "r²SCAN+SOC single point with band energies, 4 runs (10 atoms, 384 k-points): from 17 s (bands at 16 k-points) to 65 s (bands at 294 k-points) on 16 vCPUs (AMD EPYC), summing to 2.6 min.", "r²SCAN+SOC single point with band energies, 7 runs (10 atoms, 384 k-points): from 72 s (bands at 245 k-points) to 1.9 min (bands at 244 k-points) on 16 vCPUs (Intel Xeon), summing to 11 min.", "BoltzTraP2, band interpolation and Boltzmann transport, 3 runs (10 atoms, 15 bands, 2,319 irreducible k-points): 3.0 to 4.1 min each on 16 vCPUs (AMD EPYC), summing to 11 min.", "BoltzTraP2, band interpolation and Boltzmann transport (10 atoms, 15 bands, 1,227 irreducible k-points): 2.4 min on 4 vCPUs (Intel Xeon).", "Together these used 6.8 vCPU-hours."]}}